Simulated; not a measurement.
{"material": "C49-TiSi₂ on In₂AsP(110)", "family": "semiconductors under one contact", "design": {"semiconductor": "In2AsP", "face": "(110)", "contact": "C49-TiSi2"}, "name": "C49-TiSi₂ on In₂AsP(110)", "semiconductor": "In2AsP", "semiconductor_face": "(110)", "contact": "C49-TiSi2", "contact_structure": "C49", "contact_space_group": "Cmcm", "spin": "none, so any magnetic order is left out", "terminating_element": null, "segregated_element": null, "method": "Periodic cells of alternating semiconductor and contact, each with two interfaces and its own orientation of the contact, which takes the strain. The learned potential PET-MAD chose each cell's endings and arrangement. Our DFT code then relaxed all but the semiconductor's middle in r²SCAN (PAW, 480 eV). A barrier joins r²SCAN's Fermi level to the bulk's HSE06 band edges through the electrostatic potential in that middle, with spin–orbit coupling in the valence edge. It and the interface energy are means of the cell's two interfaces. The interface energy is against the bulk semiconductor and the strained contact, whose strain energy is the learned potential's, at the chemical potentials given, which are in the middle of any range that is left free, and against the pure element for any added atoms. That with no reservoir has each cell at the potentials that favour it least, of those that the two crystals allow with the difference between the two mixed elements held as given. A relaxation has settled once its forces are under 0.12 eV/Å and the next step promises under 0.03 eV, or once they are under 0.35 eV/Å and two steps have gained under 0.03 eV.", "check_against_measurements": {"summary": "The calculated electron barriers were compared with 84 published values, for cleanly laid metals and a few silicides on 16 semiconductors, and their difference between two semiconductors under one contact was 0.42 eV off (root mean square), or 0.38 eV without two partly finished cases. Diamond, SiC, GaN and ZnO were then set aside, as their barriers had been 0.6 to 1.2 eV off in separate checks of changing the contact, and on the other eleven it was 0.30 eV off, against 0.58 eV for predicting none, with barriers that were 0.16 eV too low on average, and nearly 0.4 eV on ZnS, ZnTe and CdTe. The difference between two contacts on one III–V crystal was worse than predicting none, and so was that between two nitrides or other such compounds on Si or Ge. On Ge, counting a later comparison, six of the seven contacts that were calculated under 0.35 eV measure 0.49 to 0.60. The ordered alloys, InAs, GaSb, AlSb, AlP, BP, BAs, BeTe, CdSe, the polar faces of CdS, compound contacts on any of these but Si and Ge, hole barriers, interface energies and the effect of changing the face are unchecked.", "properties": {"electron barrier": {"bar": "missed, with an error in a change of 0.42 eV, against a bar of 0.40 and 1.50 for predicting no change, once two partly finished cases are counted", "least_change_taken_as_resolved": "0.45 eV"}}, "failed": {"a barrier's change between two contacts on one III–V crystal": "an error in a change of 0.22 eV, against a bar of 0.40 and 0.17 for predicting no change", "a barrier's change between two nitrides or other such compounds on Si or Ge": "an error in a change of 0.36 eV, against a bar of 0.40 and 0.26 for predicting no change"}}, "notes": ["arsenic's chemical potential is against its layers as r²SCAN relaxed them, which lie much further apart than in grey arsenic", "every interface is clean and at 0 K; the search lets the outer 3 to 4 Å of each crystal mix, which for a reactive metal can take up most or all of the contact, as that may be only 11 Å thick", "the search is short and can miss the lowest arrangement, and the barriers have no image lowering or band bending", "the k-mesh is shifted to leave out the zone's centre, so states at a band's very edge aren't sampled; a negative barrier means that the Fermi level lies in the band, and its size is rough", "VASP supplied the band edges' small steps from the k-mesh to the true extrema, and the spin–orbit shift", "the two mixed elements' chemical potentials differ as the energies of formation of InAs and InP do, or as nearly as the contact allows", "In₂AsP is an ordered crystal, which stands for the alloy with equal parts"], "caution": "Some of these results are doubtful; see the notes after them.", "electron_barrier_eV": 0.0, "hole_barrier_eV": 0.75, "hse06_band_gap_eV": 0.75, "interface_energy_J_per_m2": 0.43, "interface_energy_with_no_reservoir_J_per_m2": 1.19, "values_are": "means over the cells", "cells_without_a_result": 0, "barrier_standard_error_eV": 0.1, "barrier_standard_error_is": "from the 0.14 eV by which such a contact's cells usually scatter", "chemical_potentials_against_the_elements_eV": {"In": -0.37, "As": -0.39, "P": -0.37, "Ti": -0.83, "Si": -0.41}, "cells": [{"contact_face": "(010)", "contact_strains_percent": [4.2, -2.8], "area_angstrom2": 76.5, "formula": "As19In34P18Si60Ti36", "electron_barrier_eV": 0.08, "hole_barrier_eV": 0.67, "interface_energy_J_per_m2": 0.49, "k_mesh": [4, 4, 1], "largest_force_eV_per_angstrom": 0.076, "relaxation_settled": true, "thickest_mixed_layer_angstrom": 0.0, "contact_atoms": 96, "contact_atoms_over_3.6_angstrom_from_the_semiconductors": 60, "structure_from_the_learned_potential": {"lattice_angstrom": [[4.248, 6.001, 0.0], [-8.496, 6.001, 0.0], [5.028, -1.867, 42.708]], "species": ["Si", "Si", "Si", "Si", "Si", "Si", "Si", "Si", "Si", "Si", "Si", "Si", "Ti", "Ti", "Ti", "Ti", "Ti", "Ti", "P", "As", "P", "P", "As", "As", "In", "In", "In", "In", "In", "P", "In", "P", "In", "In", "P", "As", "As", "As", "In", "In", "In", "In", "P", "In", "P", "In", "P", "As", "As", "As", "In", "In", "In", "In", "P", "In", "P", "In", "P", "As", "As", "As", "In", "In", "In", "In", "P", "In", "P", "In", "P", "In", "As", "In", "As", "As", "In", "In", "P", "In", "In", "In", "In", "As", "As", "As", "P", "P", "As", "Ti", "Ti", "Ti", "Ti", "Ti", "Ti", "Si", "Si", "Si", "Si", "Si", "Si", "Si", "Si", "Si", "Si", "Si", "Si", "Ti", "Ti", "Ti", "Ti", "Ti", "Ti", "Si", "Si", "Si", "Si", "Si", "Si", "Si", "Si", "Si", "Si", "Si", "Si", "Ti", "Ti", "Ti", "Ti", "Ti", "Ti", "Si", "Si", "Si", "Si", "Si", "Si", "Si", "Si", "Si", "Si", "Si", "Si", "Ti", "Ti", "Ti", "Ti", "Ti", "Ti", "Si", "Si", "Si", "Si", "Si", "Si", "Si", "Si", "Si", "Si", "Si", "Si", "Ti", "Ti", "Ti", "Ti", "Ti", "Ti"], "cartesian_positions_angstrom": [[1.618, 4.036, -14.579], [-1.236, 6.04, -14.572], [1.255, 6.547, -14.558], [-3.352, 3.044, -14.556], [-0.875, 3.533, -14.56], [-4.056, 8.042, -14.548], [-6.175, 5.043, -14.545], [-1.582, 8.541, -14.547], [-0.51, 1.041, -14.544], [-6.53, 7.541, -14.531], [-4.401, 10.548, -14.524], [-3.703, 5.541, -14.516], [0.185, 5.018, -12.623], [-5.478, 9.033, -12.549], [-4.792, 3.982, -12.544], [-1.948, 2.055, -12.544], [-2.607, 7.074, -12.534], [-7.56, 6.058, -12.531], [-0.186, 7.464, -11.733], [2.602, 5.602, -11.69], [-2.958, 9.54, -11.656], [0.527, 2.589, -11.646], [-2.261, 4.529, -11.588], [-5.078, 6.499, -11.566], [0.206, 4.809, -9.85], [-4.482, 10.455, -9.717], [-6.21, 8.154, -9.719], [-1.402, 8.727, -9.66], [-2.963, 3.754, -9.096], [-2.135, 1.684, -7.539], [-4.151, 5.879, -7.539], [-2.136, 7.532, -7.486], [-0.069, 0.059, -7.446], [0.042, 6.123, -7.361], [-6.323, 7.306, -7.354], [-4.248, 4.501, -5.309], [-4.248, 10.502, -5.309], [0.0, 4.501, -5.309], [-2.124, 8.954, -5.309], [-6.372, 8.954, -5.309], [-2.124, 2.953, -5.309], [-4.248, 6.048, -3.186], [-2.124, 7.501, -3.186], [0.0, 0.047, -3.186], [-6.372, 7.501, -3.186], [0.0, 6.048, -3.186], [-2.124, 1.5, -3.186], [-4.248, 4.501, -1.062], [-4.248, 10.502, -1.062], [0.0, 4.501, -1.062], [-2.124, 8.954, -1.062], [-6.372, 8.954, -1.062], [-2.124, 2.953, -1.062], [-4.248, 6.048, 1.062], [-2.124, 7.501, 1.062], [0.0, 0.047, 1.062], [-6.372, 7.501, 1.062], [0.0, 6.048, 1.062], [-2.124, 1.5, 1.062], [-4.248, 4.501, 3.186], [-4.248, 10.502, 3.186], [0.0, 4.501, 3.186], [-2.124, 8.954, 3.186], [-6.372, 8.954, 3.186], [-2.124, 2.953, 3.186], [-4.248, 6.048, 5.309], [-2.124, 7.501, 5.309], [0.0, 0.047, 5.309], [-6.372, 7.501, 5.309], [0.0, 6.048, 5.309], [-2.124, 1.5, 5.309], [-2.131, 9.004, 7.348], [-4.304, 10.455, 7.396], [-6.415, 8.911, 7.413], [-4.231, 4.508, 7.435], [-0.055, 4.474, 7.471], [-2.156, 2.872, 7.496], [3.993, 5.783, 9.639], [-2.104, 1.575, 9.675], [0.461, 5.7, 9.742], [-3.76, 5.543, 9.794], [-2.083, 7.867, 9.853], [-6.477, 7.521, 9.873], [2.387, 5.007, 11.752], [-2.576, 4.16, 11.755], [-3.315, 9.213, 11.779], [-5.376, 6.163, 11.833], [-0.547, 7.14, 11.837], [0.3, 2.253, 11.883], [-2.261, 1.643, 12.529], [-7.826, 5.711, 12.631], [-5.062, 3.668, 12.652], [-0.133, 4.718, 12.646], [-2.944, 6.674, 12.707], [-5.734, 8.591, 12.714], [-1.166, 3.164, 14.611], [-0.807, 0.668, 14.621], [0.968, 6.168, 14.625], [-3.632, 2.664, 14.636], [-4.69, 10.168, 14.643], [-1.862, 8.172, 14.66], [-3.989, 5.161, 14.663], [-6.462, 4.67, 14.666], [1.321, 3.67, 14.66], [-6.812, 7.165, 14.671], [-1.519, 5.668, 14.682], [-4.33, 7.665, 14.711], [0.246, 2.168, 16.623], [-5.404, 6.159, 16.667], [-2.57, 4.152, 16.637], [2.387, 5.175, 16.629], [-3.277, 9.176, 16.653], [-0.437, 7.167, 16.642], [-2.218, 1.664, 17.222], [-7.885, 5.673, 17.218], [-5.047, 3.662, 17.22], [-0.093, 4.666, 17.21], [-5.762, 8.67, 17.214], [-2.922, 6.665, 17.22], [-0.8, 0.666, 18.844], [-6.465, 4.667, 18.84], [-3.632, 2.666, 18.844], [1.322, 3.668, 18.836], [-4.341, 7.669, 18.838], [-1.506, 5.665, 18.839], [0.969, 6.166, 19.423], [-4.697, 10.169, 19.424], [-1.863, 8.166, 19.425], [-1.154, 3.166, 19.423], [-6.821, 7.17, 19.423], [-3.986, 5.166, 19.425], [-2.214, 1.67, 21.405], [-7.877, 5.671, 21.405], [-5.045, 3.67, 21.405], [-0.089, 4.67, 21.404], [-5.754, 8.671, 21.404], [-2.921, 6.671, 21.404], [2.388, 5.172, 21.406], [-3.276, 9.172, 21.407], [-0.443, 7.172, 21.407], [0.264, 2.172, 21.407], [-5.4, 6.172, 21.406], [-2.567, 4.171, 21.406], [-0.801, 0.667, 23.386], [-6.464, 4.668, 23.386], [-3.631, 2.667, 23.386], [1.323, 3.668, 23.386], [-4.34, 7.668, 23.386], [-1.507, 5.667, 23.387], [0.969, 6.169, 23.977], [-4.695, 10.169, 23.978], [-1.861, 8.169, 23.98], [-1.154, 3.169, 23.977], [-6.82, 7.17, 23.977], [-3.984, 5.168, 23.979], [2.385, 5.17, 25.598], [-3.277, 9.168, 25.6], [-0.444, 7.168, 25.602], [0.26, 2.169, 25.601], [-5.401, 6.169, 25.596], [-2.565, 4.169, 25.603], [-0.088, 4.667, 26.179], [-5.765, 8.671, 26.166], [-2.923, 6.664, 26.162], [-2.218, 1.671, 26.168], [-7.882, 5.67, 26.164], [-5.039, 3.67, 26.172]]}, "structure_relaxed_in_r2scan": {"lattice_angstrom": [[4.248, 6.001, 0.0], [-8.496, 6.001, 0.0], [5.028, -1.858, 42.729]], "species": ["Si", "Si", "Si", "Si", "Si", "Si", "Si", "Si", "Si", "Si", "Si", "Si", "Ti", "Ti", "Ti", "Ti", "Ti", "Ti", "P", "As", "P", "P", "As", "As", "In", "In", "In", "In", "In", "P", "In", "P", "In", "In", "P", "As", "As", "As", "In", "In", "In", "In", "P", "In", "P", "In", "P", "As", "As", "As", "In", "In", "In", "In", "P", "In", "P", "In", "P", "As", "As", "As", "In", "In", "In", "In", "P", "In", "P", "In", "P", "In", "As", "In", "As", "As", "In", "In", "P", "In", "In", "In", "In", "As", "As", "As", "P", "P", "As", "Ti", "Ti", "Ti", "Ti", "Ti", "Ti", "Si", "Si", "Si", "Si", "Si", "Si", "Si", "Si", "Si", "Si", "Si", "Si", "Ti", "Ti", "Ti", "Ti", "Ti", "Ti", "Si", "Si", "Si", "Si", "Si", "Si", "Si", "Si", "Si", "Si", "Si", "Si", "Ti", "Ti", "Ti", "Ti", "Ti", "Ti", "Si", "Si", "Si", "Si", "Si", "Si", "Si", "Si", "Si", "Si", "Si", "Si", "Ti", "Ti", "Ti", "Ti", "Ti", "Ti", "Si", "Si", "Si", "Si", "Si", "Si", "Si", "Si", "Si", "Si", "Si", "Si", "Ti", "Ti", "Ti", "Ti", "Ti", "Ti"], "cartesian_positions_angstrom": [[1.61, 4.016, -14.584], [-1.237, 6.024, -14.578], [1.251, 6.534, -14.56], [-3.355, 3.026, -14.556], [-0.877, 3.522, -14.553], [-4.06, 8.03, -14.547], [-6.179, 5.027, -14.527], [-1.582, 8.522, -14.538], [-0.507, 1.027, -14.546], [-6.53, 7.527, -14.53], [-4.404, 10.538, -14.513], [-3.708, 5.518, -14.506], [0.198, 5.012, -12.636], [-5.489, 9.029, -12.569], [-4.778, 3.965, -12.539], [-1.94, 2.029, -12.567], [-2.62, 7.046, -12.537], [-7.564, 6.065, -12.526], [-0.223, 7.435, -11.782], [2.591, 5.57, -11.701], [-2.955, 9.518, -11.686], [0.56, 2.596, -11.676], [-2.254, 4.459, -11.615], [-5.103, 6.5, -11.552], [0.154, 4.83, -9.866], [-4.485, 10.426, -9.731], [-6.218, 8.132, -9.716], [-1.386, 8.718, -9.682], [-3.006, 3.796, -9.093], [-2.146, 1.7, -7.552], [-4.135, 5.916, -7.527], [-2.125, 7.549, -7.477], [-0.076, 0.059, -7.475], [0.043, 6.14, -7.362], [-6.334, 7.304, -7.339], [-4.248, 4.501, -5.309], [-4.248, 10.502, -5.309], [0.0, 4.501, -5.309], [-2.124, 8.954, -5.309], [-6.372, 8.954, -5.309], [-2.124, 2.953, -5.309], [-4.248, 6.048, -3.186], [-2.124, 7.501, -3.186], [0.0, 0.047, -3.186], [-6.372, 7.501, -3.186], [0.0, 6.048, -3.186], [-2.124, 1.5, -3.186], [-4.248, 4.501, -1.062], [-4.248, 10.502, -1.062], [0.0, 4.501, -1.062], [-2.124, 8.954, -1.062], [-6.372, 8.954, -1.062], [-2.124, 2.953, -1.062], [-4.248, 6.048, 1.062], [-2.124, 7.501, 1.062], [0.0, 0.047, 1.062], [-6.372, 7.501, 1.062], [0.0, 6.048, 1.062], [-2.124, 1.5, 1.062], [-4.248, 4.501, 3.186], [-4.248, 10.502, 3.186], [0.0, 4.501, 3.186], [-2.124, 8.954, 3.186], [-6.372, 8.954, 3.186], [-2.124, 2.953, 3.186], [-4.248, 6.048, 5.309], [-2.124, 7.501, 5.309], [0.0, 0.047, 5.309], [-6.372, 7.501, 5.309], [0.0, 6.048, 5.309], [-2.124, 1.5, 5.309], [-2.102, 8.994, 7.365], [-4.288, 10.441, 7.383], [-6.406, 8.916, 7.418], [-4.229, 4.524, 7.445], [-0.043, 4.467, 7.449], [-2.159, 2.878, 7.5], [3.987, 5.797, 9.616], [-2.131, 1.581, 9.684], [0.429, 5.687, 9.745], [-3.747, 5.565, 9.801], [-2.064, 7.868, 9.866], [-6.471, 7.5, 9.876], [2.396, 5.068, 11.762], [-2.562, 4.159, 11.747], [-3.312, 9.218, 11.768], [-5.374, 6.179, 11.859], [-0.544, 7.16, 11.898], [0.292, 2.229, 11.912], [-2.254, 1.657, 12.555], [-7.84, 5.706, 12.649], [-5.058, 3.668, 12.649], [-0.119, 4.733, 12.626], [-2.936, 6.685, 12.726], [-5.74, 8.62, 12.7], [-1.175, 3.164, 14.606], [-0.81, 0.664, 14.616], [0.968, 6.174, 14.605], [-3.641, 2.67, 14.626], [-4.691, 10.176, 14.633], [-1.871, 8.174, 14.642], [-3.988, 5.169, 14.642], [-6.455, 4.674, 14.659], [1.317, 3.675, 14.646], [-6.809, 7.169, 14.654], [-1.52, 5.669, 14.665], [-4.335, 7.668, 14.689], [0.251, 2.173, 16.65], [-5.408, 6.161, 16.689], [-2.573, 4.16, 16.666], [2.38, 5.173, 16.656], [-3.28, 9.178, 16.682], [-0.441, 7.169, 16.664], [-2.218, 1.668, 17.215], [-7.886, 5.673, 17.216], [-5.05, 3.664, 17.222], [-0.096, 4.668, 17.213], [-5.762, 8.672, 17.218], [-2.924, 6.668, 17.22], [-0.804, 0.668, 18.839], [-6.468, 4.669, 18.84], [-3.634, 2.666, 18.842], [1.319, 3.669, 18.837], [-4.344, 7.669, 18.84], [-1.508, 5.668, 18.839], [0.969, 6.17, 19.422], [-4.696, 10.17, 19.423], [-1.864, 8.169, 19.425], [-1.157, 3.168, 19.421], [-6.822, 7.17, 19.422], [-3.987, 5.167, 19.424], [-2.216, 1.668, 21.409], [-7.884, 5.668, 21.409], [-5.049, 3.666, 21.41], [-0.095, 4.668, 21.408], [-5.758, 8.669, 21.408], [-2.925, 6.669, 21.407], [2.384, 5.169, 21.415], [-3.28, 9.169, 21.417], [-0.447, 7.169, 21.417], [0.26, 2.169, 21.415], [-5.404, 6.169, 21.416], [-2.57, 4.168, 21.415], [-0.803, 0.668, 23.401], [-6.464, 4.669, 23.402], [-3.632, 2.667, 23.402], [1.32, 3.669, 23.4], [-4.342, 7.668, 23.401], [-1.508, 5.668, 23.401], [0.968, 6.169, 23.984], [-4.696, 10.17, 23.982], [-1.862, 8.167, 23.987], [-1.155, 3.168, 23.985], [-6.821, 7.171, 23.982], [-3.984, 5.167, 23.983], [2.382, 5.168, 25.605], [-3.279, 9.17, 25.603], [-0.445, 7.168, 25.61], [0.258, 2.17, 25.61], [-5.403, 6.168, 25.601], [-2.566, 4.167, 25.608], [-0.09, 4.667, 26.17], [-5.765, 8.67, 26.151], [-2.923, 6.663, 26.152], [-2.216, 1.669, 26.167], [-7.885, 5.673, 26.15], [-5.04, 3.67, 26.155]]}}, {"contact_face": "(010)", "contact_strains_percent": [3.1, -1.7], "area_angstrom2": 76.5, "formula": "As19In35P23Si60Ti37", "electron_barrier_eV": -0.07, "hole_barrier_eV": 0.83, "interface_energy_J_per_m2": 0.38, "rough_electron_barriers_at_the_semiconductors_upper_and_lower_faces_from_the_field_in_its_middle_eV": [-0.21, 0.07], "k_mesh": [4, 4, 1], "largest_force_eV_per_angstrom": 0.056, "relaxation_settled": true, "thickest_mixed_layer_angstrom": 1.9, "contact_atoms": 97, "contact_atoms_over_3.6_angstrom_from_the_semiconductors": 60, "structure_from_the_learned_potential": {"lattice_angstrom": [[4.248, 6.001, 0.0], [-8.496, 6.001, 0.0], [2.18, 2.088, 44.805]], "species": ["Si", "Si", "Si", "Si", "Si", "Si", "Si", "Si", "Si", "Si", "Si", "Si", "Ti", "Ti", "Ti", "Ti", "Ti", "Ti", "P", "As", "P", "As", "P", "P", "In", "As", "In", "As", "In", "In", "P", "P", "P", "In", "In", "As", "As", "As", "In", "In", "In", "In", "P", "In", "P", "In", "P", "As", "As", "As", "In", "In", "In", "In", "P", "In", "P", "In", "P", "As", "As", "As", "In", "In", "In", "In", "P", "In", "P", "In", "P", "In", "As", "In", "As", "In", "As", "In", "P", "In", "P", "In", "P", "As", "As", "In", "In", "In", "In", "Ti", "In", "P", "As", "P", "P", "P", "Ti", "Ti", "Ti", "Ti", "Ti", "Ti", "Si", "Si", "Si", "Si", "Si", "Si", "Si", "Si", "Si", "Si", "Si", "Si", "Ti", "Ti", "Ti", "Ti", "Ti", "Ti", "Si", "Si", "Si", "Si", "Si", "Si", "Si", "Si", "Si", "Si", "Si", "Si", "Ti", "Ti", "Ti", "Ti", "Ti", "Ti", "Si", "Si", "Si", "Si", "Si", "Si", "Si", "Si", "Si", "Si", "Si", "Si", "Ti", "Ti", "Ti", "Ti", "Ti", "Ti", "Si", "Si", "Si", "Si", "Si", "Si", "Si", "Si", "Si", "Si", "Si", "Si", "Ti", "Ti", "Ti", "Ti", "Ti", "Ti"], "cartesian_positions_angstrom": [[-5.196, 10.407, -14.535], [-2.36, 8.415, -14.515], [-7.335, 7.392, -14.496], [-1.652, 3.413, -14.489], [0.476, 6.418, -14.482], [-4.481, 5.413, -14.481], [-4.847, 7.898, -14.484], [-2.714, 10.908, -14.47], [-4.127, 2.925, -14.462], [0.819, 3.908, -14.455], [2.943, 6.907, -14.459], [-1.998, 5.922, -14.452], [-3.82, 9.374, -12.534], [1.943, 5.41, -12.487], [-0.942, 7.481, -12.481], [-0.282, 2.363, -12.472], [-3.053, 4.412, -12.466], [-5.896, 6.423, -12.46], [-6.311, 8.833, -11.83], [-0.531, 4.953, -11.617], [-4.145, 11.774, -11.602], [-5.511, 3.932, -11.585], [-3.387, 6.994, -11.554], [-2.735, 2.025, -11.538], [-2.516, 8.642, -9.61], [-4.307, 10.685, -9.514], [2.03, 3.058, -9.32], [-0.276, 4.353, -9.284], [-2.776, 3.34, -9.209], [-4.089, 5.658, -7.706], [-6.174, 7.394, -7.434], [-2.156, 1.547, -7.423], [-2.182, 7.459, -7.416], [0.004, 6.128, -7.381], [0.062, 0.197, -7.351], [-4.248, 4.501, -5.309], [-4.248, 10.502, -5.309], [0.0, 4.501, -5.309], [-2.124, 8.954, -5.309], [-6.372, 8.954, -5.309], [-2.124, 2.953, -5.309], [-4.248, 6.048, -3.186], [-2.124, 7.501, -3.186], [0.0, 0.047, -3.186], [-6.372, 7.501, -3.186], [0.0, 6.048, -3.186], [-2.124, 1.5, -3.186], [-4.248, 4.501, -1.062], [-4.248, 10.502, -1.062], [0.0, 4.501, -1.062], [-2.124, 8.954, -1.062], [-6.372, 8.954, -1.062], [-2.124, 2.953, -1.062], [-4.248, 6.048, 1.062], [-2.124, 7.501, 1.062], [0.0, 0.047, 1.062], [-6.372, 7.501, 1.062], [0.0, 6.048, 1.062], [-2.124, 1.5, 1.062], [-4.248, 4.501, 3.186], [-4.248, 10.502, 3.186], [0.0, 4.501, 3.186], [-2.124, 8.954, 3.186], [-6.372, 8.954, 3.186], [-2.124, 2.953, 3.186], [-4.248, 6.048, 5.309], [-2.124, 7.501, 5.309], [0.0, 0.047, 5.309], [-6.372, 7.501, 5.309], [0.0, 6.048, 5.309], [-2.124, 1.5, 5.309], [-2.158, 8.984, 7.392], [0.005, 4.472, 7.412], [-6.356, 8.95, 7.421], [-4.243, 4.461, 7.438], [-2.113, 2.924, 7.449], [-4.267, 10.531, 7.459], [-0.132, 6.102, 9.434], [-2.219, 7.528, 9.505], [-4.287, 6.017, 9.535], [-6.364, 7.532, 9.563], [-8.428, 6.053, 9.584], [2.105, 7.443, 9.695], [0.151, 4.691, 11.594], [-4.134, 10.454, 11.732], [-1.761, 2.873, 11.808], [-2.117, 8.65, 11.811], [-6.224, 8.602, 11.933], [-4.303, 4.703, 11.995], [2.468, 5.842, 12.326], [-0.783, 6.433, 13.504], [-0.353, 1.433, 13.731], [-5.886, 5.58, 13.979], [-3.006, 3.578, 14.038], [-3.706, 8.419, 14.076], [1.874, 4.573, 14.217], [-4.118, 10.92, 14.71], [-1.238, 9.073, 14.752], [-6.202, 8.052, 14.758], [-3.455, 5.981, 14.817], [-0.565, 3.818, 14.828], [1.674, 7.114, 14.86], [0.52, 5.494, 16.72], [-2.3, 7.488, 16.727], [-7.272, 6.487, 16.742], [-5.142, 9.494, 16.766], [0.155, 7.992, 16.778], [-1.939, 4.998, 16.779], [-4.432, 4.501, 16.781], [-2.662, 9.996, 16.781], [3.01, 5.997, 16.8], [-1.599, 2.489, 16.82], [-4.797, 6.998, 16.814], [0.866, 2.97, 16.826], [-3.024, 3.495, 18.784], [-0.893, 6.492, 18.767], [-5.865, 5.494, 18.767], [-3.716, 8.494, 18.756], [-0.166, 1.476, 18.795], [1.941, 4.493, 18.752], [-3.377, 5.995, 19.385], [-1.251, 8.994, 19.391], [-6.196, 7.992, 19.404], [-4.081, 10.985, 19.403], [-0.54, 3.989, 19.39], [1.585, 6.991, 19.388], [-4.436, 4.494, 20.93], [-2.309, 7.49, 20.928], [-7.263, 6.489, 20.94], [-5.14, 9.491, 20.944], [-1.601, 2.49, 20.933], [0.521, 5.492, 20.926], [-4.785, 6.991, 21.565], [-2.663, 9.989, 21.567], [0.879, 2.993, 21.565], [2.998, 5.988, 21.566], [-1.957, 4.991, 21.564], [0.168, 7.992, 21.564], [-5.847, 5.492, 23.529], [-3.723, 8.493, 23.53], [-0.184, 1.492, 23.527], [1.94, 4.493, 23.528], [-3.016, 3.493, 23.527], [-0.891, 6.493, 23.526], [-3.368, 5.994, 23.573], [-1.244, 8.994, 23.574], [-6.201, 7.994, 23.575], [-4.077, 10.995, 23.574], [-0.537, 3.995, 23.572], [1.587, 6.995, 23.572], [-4.431, 4.492, 25.537], [-2.306, 7.492, 25.536], [-7.266, 6.491, 25.537], [-5.141, 9.494, 25.536], [-1.6, 2.493, 25.535], [0.523, 5.493, 25.536], [-4.789, 6.991, 26.172], [-2.664, 9.993, 26.172], [0.874, 2.993, 26.17], [2.997, 5.993, 26.173], [-1.955, 4.993, 26.174], [0.17, 7.993, 26.175], [-5.85, 5.49, 27.714], [-3.726, 8.492, 27.706], [-0.186, 1.491, 27.709], [1.931, 4.495, 27.71], [-3.017, 3.497, 27.713], [-0.887, 6.49, 27.714], [-6.203, 7.995, 28.32], [-4.093, 10.984, 28.335], [-0.541, 3.991, 28.334], [1.588, 6.998, 28.338], [-3.365, 6.002, 28.33], [-1.246, 8.984, 28.329]]}, "structure_relaxed_in_r2scan": {"lattice_angstrom": [[4.248, 6.001, 0.0], [-8.496, 6.001, 0.0], [2.177, 2.086, 44.808]], "species": ["Si", "Si", "Si", "Si", "Si", "Si", "Si", "Si", "Si", "Si", "Si", "Si", "Ti", "Ti", "Ti", "Ti", "Ti", "Ti", "P", "As", "P", "As", "P", "P", "In", "As", "In", "As", "In", "In", "P", "P", "P", "In", "In", "As", "As", "As", "In", "In", "In", "In", "P", "In", "P", "In", "P", "As", "As", "As", "In", "In", "In", "In", "P", "In", "P", "In", "P", "As", "As", "As", "In", "In", "In", "In", "P", "In", "P", "In", "P", "In", "As", "In", "As", "In", "As", "In", "P", "In", "P", "In", "P", "As", "As", "In", "In", "In", "In", "Ti", "In", "P", "As", "P", "P", "P", "Ti", "Ti", "Ti", "Ti", "Ti", "Ti", "Si", "Si", "Si", "Si", "Si", "Si", "Si", "Si", "Si", "Si", "Si", "Si", "Ti", "Ti", "Ti", "Ti", "Ti", "Ti", "Si", "Si", "Si", "Si", "Si", "Si", "Si", "Si", "Si", "Si", "Si", "Si", "Ti", "Ti", "Ti", "Ti", "Ti", "Ti", "Si", "Si", "Si", "Si", "Si", "Si", "Si", "Si", "Si", "Si", "Si", "Si", "Ti", "Ti", "Ti", "Ti", "Ti", "Ti", "Si", "Si", "Si", "Si", "Si", "Si", "Si", "Si", "Si", "Si", "Si", "Si", "Ti", "Ti", "Ti", "Ti", "Ti", "Ti"], "cartesian_positions_angstrom": [[-5.202, 10.409, -14.531], [-2.363, 8.407, -14.505], [-7.332, 7.385, -14.498], [-1.659, 3.413, -14.485], [0.475, 6.412, -14.479], [-4.484, 5.414, -14.474], [-4.846, 7.894, -14.504], [-2.724, 10.901, -14.478], [-4.128, 2.916, -14.475], [0.819, 3.902, -14.491], [2.94, 6.904, -14.466], [-2.002, 5.918, -14.465], [-3.833, 9.377, -12.549], [1.929, 5.39, -12.49], [-0.946, 7.466, -12.484], [-0.263, 2.375, -12.481], [-3.046, 4.428, -12.471], [-5.9, 6.432, -12.467], [-6.318, 8.831, -11.826], [-0.52, 4.946, -11.631], [-4.17, 11.745, -11.62], [-5.522, 3.915, -11.612], [-3.395, 6.996, -11.586], [-2.722, 2.065, -11.558], [-2.537, 8.616, -9.645], [-4.315, 10.691, -9.513], [2.024, 3.063, -9.316], [-0.297, 4.352, -9.286], [-2.801, 3.332, -9.205], [-4.067, 5.648, -7.72], [-6.166, 7.4, -7.416], [-2.142, 1.547, -7.408], [-2.175, 7.471, -7.412], [0.008, 6.137, -7.392], [0.07, 0.199, -7.36], [-4.248, 4.501, -5.309], [-4.248, 10.502, -5.309], [0.0, 4.501, -5.309], [-2.124, 8.954, -5.309], [-6.372, 8.954, -5.309], [-2.124, 2.953, -5.309], [-4.248, 6.048, -3.186], [-2.124, 7.501, -3.186], [0.0, 0.047, -3.186], [-6.372, 7.501, -3.186], [0.0, 6.048, -3.186], [-2.124, 1.5, -3.186], [-4.248, 4.501, -1.062], [-4.248, 10.502, -1.062], [0.0, 4.501, -1.062], [-2.124, 8.954, -1.062], [-6.372, 8.954, -1.062], [-2.124, 2.953, -1.062], [-4.248, 6.048, 1.062], [-2.124, 7.501, 1.062], [0.0, 0.047, 1.062], [-6.372, 7.501, 1.062], [0.0, 6.048, 1.062], [-2.124, 1.5, 1.062], [-4.248, 4.501, 3.186], [-4.248, 10.502, 3.186], [0.0, 4.501, 3.186], [-2.124, 8.954, 3.186], [-6.372, 8.954, 3.186], [-2.124, 2.953, 3.186], [-4.248, 6.048, 5.309], [-2.124, 7.501, 5.309], [0.0, 0.047, 5.309], [-6.372, 7.501, 5.309], [0.0, 6.048, 5.309], [-2.124, 1.5, 5.309], [-2.155, 8.997, 7.39], [0.014, 4.474, 7.389], [-6.347, 8.942, 7.441], [-4.243, 4.476, 7.424], [-2.114, 2.941, 7.449], [-4.268, 10.543, 7.458], [-0.13, 6.102, 9.419], [-2.214, 7.531, 9.473], [-4.266, 6.014, 9.542], [-6.354, 7.518, 9.563], [-8.443, 6.058, 9.609], [2.101, 7.465, 9.639], [0.114, 4.661, 11.552], [-4.126, 10.47, 11.764], [-1.746, 2.784, 11.844], [-2.105, 8.659, 11.786], [-6.213, 8.558, 11.953], [-4.304, 4.707, 12.002], [2.401, 5.809, 12.328], [-0.734, 6.432, 13.465], [-0.338, 1.418, 13.746], [-5.902, 5.586, 13.962], [-3.011, 3.566, 14.024], [-3.684, 8.427, 14.093], [1.869, 4.541, 14.221], [-4.117, 10.938, 14.741], [-1.24, 9.085, 14.784], [-6.197, 8.037, 14.793], [-3.462, 5.971, 14.826], [-0.578, 3.822, 14.844], [1.702, 7.087, 14.879], [0.505, 5.498, 16.756], [-2.303, 7.49, 16.742], [-7.276, 6.493, 16.748], [-5.135, 9.488, 16.781], [0.151, 7.992, 16.78], [-1.947, 5.004, 16.776], [-4.427, 4.502, 16.79], [-2.659, 9.995, 16.794], [3.013, 5.99, 16.816], [-1.605, 2.489, 16.821], [-4.797, 6.991, 16.816], [0.856, 2.971, 16.833], [-3.023, 3.499, 18.815], [-0.901, 6.494, 18.788], [-5.853, 5.498, 18.797], [-3.724, 8.492, 18.786], [-0.185, 1.486, 18.817], [1.94, 4.493, 18.785], [-3.373, 5.993, 19.404], [-1.252, 8.997, 19.404], [-6.203, 7.992, 19.408], [-4.078, 10.99, 19.409], [-0.544, 3.996, 19.408], [1.578, 6.994, 19.401], [-4.434, 4.493, 20.952], [-2.313, 7.495, 20.942], [-7.264, 6.49, 20.955], [-5.143, 9.493, 20.947], [-1.609, 2.494, 20.952], [0.521, 5.494, 20.947], [-4.788, 6.992, 21.575], [-2.666, 9.994, 21.576], [0.875, 2.991, 21.573], [3.0, 5.994, 21.576], [-1.958, 4.996, 21.578], [0.162, 7.99, 21.574], [-5.85, 5.492, 23.543], [-3.727, 8.493, 23.543], [-0.188, 1.492, 23.543], [1.936, 4.493, 23.539], [-3.019, 3.493, 23.539], [-0.895, 6.492, 23.54], [-3.373, 5.993, 23.569], [-1.249, 8.992, 23.568], [-6.205, 7.993, 23.567], [-4.082, 10.993, 23.569], [-0.542, 3.992, 23.566], [1.582, 6.994, 23.567], [-4.434, 4.491, 25.538], [-2.31, 7.493, 25.537], [-7.266, 6.494, 25.535], [-5.146, 9.493, 25.535], [-1.604, 2.494, 25.534], [0.52, 5.491, 25.534], [-4.788, 6.99, 26.16], [-2.666, 9.994, 26.16], [0.872, 2.995, 26.16], [2.996, 5.993, 26.158], [-1.956, 4.993, 26.164], [0.168, 7.992, 26.165], [-5.85, 5.49, 27.707], [-3.727, 8.492, 27.702], [-0.191, 1.492, 27.701], [1.932, 4.495, 27.704], [-3.017, 3.494, 27.707], [-0.893, 6.492, 27.709], [-6.206, 7.996, 28.308], [-4.088, 10.99, 28.307], [-0.542, 3.992, 28.32], [1.583, 6.994, 28.321], [-3.368, 5.998, 28.32], [-1.249, 8.987, 28.31]]}}], "notes_on_the_results": {"notes": ["in cell 2 the two interfaces together are rich in the semiconductor's anions, as the search could choose among a face's endings and add atoms; a real contact with fewer to draw on could have another barrier", "at electron barriers under 0.10 eV the Fermi level is inside r²SCAN's own conduction band, whose electrons may hold the barrier up", "in 1 of its 2 cells the two crystals have mixed, so the interface isn't abrupt: the barrier there is that of the mixed layer found, and not of the contact's own crystal and face, and the interface energy includes the heat of that reaction, as far as this thin cell and short search let it go", "the search could add or remove atoms at the chemical potentials given, as if from a reservoir, and the interface energy includes what that gained; had the two crystals been their only source, with pure elements left over or the alloy's proportions shifted, the same cells would give 1.19 J/m², or less if those elements reacted in turn"]}, "run_times": ["structure search with the learned potential PET-MAD, 3 runs (160 to 174 atoms): 1,102 to 1,756 s each on 16 vCPUs (AMD EPYC).", "r²SCAN relaxation in our DFT code, 2 runs (167 to 174 atoms): 296 to 340 s each on 16 vCPUs (Intel Xeon).", "r²SCAN single point in our DFT code (167 atoms): 2,470 s on 16 vCPUs (Intel Xeon).", "r²SCAN single point in our DFT code (174 atoms): 174 s on 60 vCPUs (Intel Xeon)."]}